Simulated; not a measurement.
{"formula": "Sc3Fe2Si3", "space_group": "Cmcm", "property": "dilute substitutional solute", "of": {"solute": "Hf"}, "method": {"name": "r²SCAN supercell, relaxed in a fixed cell and corrected for its strain", "program": "dft", "known_error": "In pure non-magnetic metals, plain r²SCAN missed 22 measured heats of solution by 0.13 eV on average and up to 0.5, 32 changes of volume by 0.6 Å³ and up to 3.8, with transition metals' the worst, and 18 bindings with a vacancy by 0.07 eV and up to 0.2, and all three heats at saturation were 0.3 to 0.7 eV too high; no compound was checked; no magnet was checked in this functional."}, "notes": ["One atom of Hf took the place of one of Sc or Fe or Si in an antiferromagnetic supercell of 80 atoms that repeats every 9.9 Å, and the atoms were relaxed in the fixed cell. Each of five unlike sites was calculated.", "An element's sites are numbered in the order in which the structure lists them.", "The remaining notes are on the crystal's structure and ground state.", "r²SCAN puts the magnetic metals Cr, Fe and Co too low in energy beside many of their compounds, so one that has been made can seem unstable, most of all where that element is among its competing phases.", "r²SCAN can give a metal moments that are too large, or that the real one lacks, and can choose the wrong order."], "values": {"replaces": "Sc", "site": ["Sc", "8f", 0, 0.417, 0.1129], "heat_of_solution_from_its_element_eV": -0.8, "chemical_potential_of_the_replaced_atom_for_that_heat_from_its_element_eV": -0.8, "heat_of_solution_at_saturation_eV": 0.24, "change_of_volume_Å3_per_solute_atom": -2.4}, "structure": {"cell": {"a": 3.964, "b": 9.935, "c": 13.013}, "sites": [["Sc", "4c", 0, 0.1347, 0.25], ["Sc", "8f", 0, 0.417, 0.1129], ["Fe", "8f", 0, 0.2849, 0.583], ["Si", "4c", 0, 0.8297, 0.25], ["Si", "8f", 0, 0.1137, 0.0403]], "relaxed_in": "r²SCAN", "starting_structure": "a calculated one from the Materials Project"}, "ground_state": {"method": "r²SCAN", "program": "dft", "energy_above_hull_meV_per_atom": 4, "magnetic_order": "antiferromagnetic"}, "notes_on_the_results": {"notes": ["Its heat of solution on Sc2 is −0.80 eV, counted from hcp Hf (space group P6_3/mmc), so dissolving it gives off heat. That is for the growth of the host that favours the solute most, with a chemical potential, counted from the element at 0 K, of −0.80 eV for Sc, in equilibrium with solid ScFeSi from the Materials Project and solid ScFe₂Si₂ from the Materials Project. The heat would be −0.59 eV on Sc1, 1.29 eV on Fe, 2.33 eV on Si2 and 2.96 eV on Si1, in the growth that favours each. So those differences needn't be site preferences. The Hf prefers the site of Sc2 to that of Fe by 2.08 eV where the host is grown poorest in Sc or Fe, and the site of Sc2 to that of Fe by 2.01 eV where it is poorest in Si. At saturation the heat on Sc2 is 0.24 eV, with chemical potentials, counted from the elements at 0 K, of −1.04 eV for Hf and −0.80 eV for Sc, in equilibrium with solid ScFeSi from the Materials Project and solid HfFeSi from our own calculations. That heat depends on how stable solid HfFeSi really is, for which only a predicted structure was used. The higher the heat at saturation, the less dissolves.", "With the Hf on Sc2, relaxing moves the nearest atoms: 7 Si by 0.01 Å inwards on average; 4 Fe by 0.02 Å inwards; 1 Sc by 0.01 Å outwards. The Hf stays on the site, and as nearest neighbours has 7 Si at 2.78 to 3.15 Å, 4 Fe at 2.82 to 2.97 Å and 1 Sc at 3.33 Å. By the cell's stress and the host's bulk modulus, each atom of Hf would shrink the crystal by 2.4 Å³, or 15% of a mean atom's volume. The Hf has next to no moment.", "On Sc1 the Hf would change the volume by −3.0 Å³, and has 5 Si at 2.73 to 3.00 Å and 4 Fe at 3.02 Å. On Fe it would change the volume by +17.0 Å³, and has 4 Si at 2.51 to 2.60 Å, 2 Sc at 2.97 Å and 2 Fe at 2.97 Å. On Si2 it would change the volume by +10.5 Å³, and has 3 Fe at 2.41 to 2.53 Å, 1 Si at 2.63 Å and 1 Sc at 2.81 Å. On Si1 it would change the volume by +8.1 Å³, and has 2 Fe at 2.46 Å and 6 Sc at 2.87 to 2.97 Å.", "No site between the atoms was calculated. Each cell was relaxed again after the Hf had been pushed 0.3 Å off its place, so that no symmetry could hold it. That gained no more than 0.02 eV. A lower form may still have been missed. Zero-point motion and the entropy of vibrations are left out."]}, "run_times": {"this_property": ["Choice of a supercell: 2 s on 16 vCPUs (AMD EPYC).", "r²SCAN single point, 8 runs (spin-polarised): from 61 s (16 atoms, 720 k-points) to 12 min (80 atoms, 144 k-points) on 16 vCPUs (AMD EPYC), summing to 55 min.", "r²SCAN single point (80 atoms, 144 k-points, spin-polarised): 17 min on 32 vCPUs (AMD EPYC).", "r²SCAN relaxation in a fixed cell, 16 runs (80 atoms, 18 k-points, spin-polarised): from 2.3 min (5 steps) to 8.9 min (7 steps) on 16 vCPUs, summing to 61 min.", "Together these used 40 vCPU-hours.", "Its runs, timed or not, include those on the perfect crystal, but not any shared ones behind its elements' energies and its competing phases."]}}